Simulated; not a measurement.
{"formula": "Mg2OsH6", "space_group": "Fm-3m", "property": "Seebeck coefficient against doping and temperature", "of": {"carriers": "holes"}, "method": {"name": "Boltzmann equation at a constant relaxation time, on HSE06's bands with spin–orbit coupling, as our own script fitted them to its levels and r²SCAN's", "program": "The DFT code and BoltzTraP2 26.3.1", "known_error": "In our only tests with gaps over 1 eV in r²SCAN, on three oxides and TiCoSb, whose gaps reach 2.2 eV, it fell short of all 14 measured coefficients, typically by a third."}, "notes": ["BoltzTraP2 interpolated the bands from 111 k-points that symmetry leaves distinct, and misses further points near the edges by about 1 meV.", "Each mass is that of one parabolic band with as many holes and the same conductivity or Seebeck coefficient.", "While one sign of carrier conducts, the coefficient depends on how the relaxation time changes with energy, and not on its length. The second set of values has scattering in proportion to the density of states, which in doped crystals missed measurements by more, nearly always falling short, and sometimes had the wrong sign.", "Doping only moves the Fermi level in the static crystal's bands, which is crude at 10²¹ per cm³. Phonon drag and polarons are left out, and whether the crystal can be so doped or so heated isn't calculated.", "The remaining notes are on the crystal's structure and ground state.", "The gap in r²SCAN is typically 20 to 30% too narrow, by our tests.", "With spin–orbit coupling a gap in r²SCAN is usually too narrow, so it needn't be nearer the real one than the gap without."], "caution": "Some of these results are doubtful; see the notes after them.", "structure": {"cell": {"a": 6.644}, "sites": [["Mg", "8c", 0.25, 0.25, 0.25], ["Os", "4a", 0, 0, 0], ["H", "24e", 0.2534, 0, 0]], "relaxed_in": "r²SCAN", "starting_structure": "a calculated one from the Materials Project"}, "values": {"net_doping_per_cm3": [1e+18, 1e+19, 1e+20, 1e+21], "seebeck_coefficient_microvolt_per_K": {"300 K": [796, 598, 401, 209], "600 K": [868, 670, 472, 274], "900 K": [896, 697, 499, 300]}, "seebeck_coefficient_with_scattering_by_density_of_states_microvolt_per_K": {"300 K": [748, 550, 353, 168], "600 K": [860, 661, 464, 272], "900 K": [911, 713, 515, 319]}, "conductivity_over_relaxation_time_1e18_per_ohm_m_s": {"300 K": [0.0051, 0.051, 0.51, 5.0], "600 K": [0.0045, 0.045, 0.45, 4.4], "900 K": [0.0041, 0.041, 0.41, 4.1]}, "fermi_level_below_the_valence_band_top_eV": {"300 K": [-0.18, -0.12, -0.06, 0.01], "600 K": [-0.41, -0.29, -0.17, -0.04], "900 K": [-0.65, -0.47, -0.29, -0.11]}, "conductivity_mass_in_electron_masses": {"300 K": [5.5, 5.5, 5.5, 5.7], "600 K": [6.3, 6.3, 6.3, 6.4], "900 K": [6.8, 6.8, 6.8, 6.9]}, "seebeck_mass_in_electron_masses": {"300 K": [10, 10, 10, 10], "600 K": [9.1, 9.1, 9.1, 8.9], "900 K": [7.5, 7.5, 7.5, 7.3]}, "highest_power_factor_over_relaxation_time_1e10_W_per_m_K2_s": {"300 K": 22, "600 K": 33, "900 K": 37}, "doping_at_that_power_factor_per_cm3": {"300 K": 1e+21, "600 K": 1e+21, "900 K": 1e+21}, "seebeck_coefficient_at_that_power_factor_microvolt_per_K": {"300 K": 209, "600 K": 274, "900 K": 300}, "gap_of_these_bands_eV": 4.46}, "ground_state": {"method": "r²SCAN", "program": "dft", "energy_above_hull_meV_per_atom": 0, "magnetic_order": "none"}, "notes_on_the_results": {"notes": ["The holes are so heavy that they may hop rather than move in bands, which the calculation assumes.", "The bands are r²SCAN's, corrected by a fit to HSE06's own levels at 56 k-points. Near the edges the fit misses a point that is left out of it by about 1 meV, on average.", "The bands have a gap of 4.46 eV, against a gap of 3.67 eV in r²SCAN with spin–orbit coupling.", "Within 0.3 eV of their top, the valence bands have maxima at X (3 valleys). Valleys with a barrier of under 15 meV between them count as one.", "The highest power factor is sought among the dopings of 10¹⁷ to 10²¹ per cm³ that give the coefficient the carriers' own sign, and leave the Fermi level within 0.5 eV of the gap. At 300, 600 and 900 K it is still rising at one of those limits."]}, "run_times": {"this_property": ["r²SCAN+SOC single point with band energies, 5 runs (9 atoms, 5×5×5 k-mesh): from 6 s (bands at 8 k-points) to 9 s (bands at 30 k-points) on 4 vCPUs, summing to 35 s.", "r²SCAN+SOC single point with band energies (9 atoms, 5×5×5 k-mesh, bands at 53 k-points): 6 s on 16 vCPUs (AMD EPYC).", "Gaussian-process model of a hybrid's correction to the bands, 3 runs: 1 to 2 s each on 4 vCPUs (AMD EPYC), summing to 4 s.", "HSE06+SOC single point with band energies, 2 runs (9 atoms, 4×4×4 k-mesh, light settings): 17 s (bands at 28 k-points) and 19 s (bands at 20 k-points) on 16 vCPUs (AMD EPYC).", "BoltzTraP2, band interpolation and Boltzmann transport (9 atoms, 5 bands, 111 irreducible k-points): 5 s on 4 vCPUs (AMD EPYC).", "BoltzTraP2, band interpolation and search for valleys (9 atoms, 5 bands, 111 irreducible k-points): 3 s on 4 vCPUs (AMD EPYC).", "Together these used 14 vCPU-minutes."]}}